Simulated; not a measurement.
{"material": "GaN with Mg on 25% of the cation sites and Ti on 25% of the cation sites, stress-free", "series": ["GaN with n Mg on cation sites and n Ti on cation sites, in a cell of 48 formula units, stress-free: the number n changes", "GaN with 12 X on cation sites and 12 Ti on cation sites, in a cell of 48 formula units, stress-free: the element X changes", "GaN with 12 Mg on cation sites and 12 X on cation sites, in a cell of 48 formula units, stress-free: the element X changes"], "method": "Plane-wave PAW DFT in our DFT code, with static nuclei, in a neutral periodic cell of 48 formula units, Ga24Mg12Ti12N48. Structures were searched with the learned potential PET-MAD, which also proposed the steps, and relaxed on r²SCAN+rVV10's forces at the k-point (¼, ¼, ¼). Values in r²SCAN, PBEsol and LDA are each relaxed again in that functional, on its own lattice, and HSE06's are single points on the r²SCAN+rVV10 structures. Energies, gaps and charges are taken on four k-points that include Γ, after a search for lower electronic states, which also tries spin in the main method, and in the others if the gap is narrow. A gap is between the last filled and the first empty level there, a defect's included. The smooth cutoff is centred at 570 eV, or 510 eV in HSE06. The cell's size and c/a are free, and it keeps its hexagonal or cubic shape. The cations are in one fixed quasi-random arrangement. Coordinations are Hoppe's effective ones, with their weighted bond lengths. The layered structure is the wurtzite's own cell, relaxed with each column's mean buckling held at zero, so it needn't be a minimum. Rock salt and zinc blende have a quasi-random arrangement of their own. Two cells' levels are lined up by the mean electrostatic potential at their N atoms. There is no vibrational, surface or interface energy.", "known_errors": ["The checks against measurements give mean differences, for r²SCAN+rVV10 unless another method is named. Our marks were set beforehand. A value's is in brackets, and changes between compositions or stresses have to be within 50% of their size, with 80% going the right way.", "The lattice constant a, against AlScN and GaScN films: 0.8% off on 13 values (mark 1%); the changes are 31% off; 9 of 9 go the right way. This met our marks.", "The ratio c/a, against AlScN, AlBN, GaScN and ZnMgO films: 0.9% off on 20 values (mark 1.5%); the changes are 33% off; 12 of 12 go the right way. This met our marks.", "The HSE06 gap, against AlScN, AlBN, AlYN and ZnMgO films: 12% off on 13 values (mark 10%); the changes are 39% off; 7 of 8 go the right way. This missed our marks.", "The dopant's share past which rock salt is lower than wurtzite, against where it first appears in films: 33% off on 4 values (mark 25%). This missed our marks. It's 49% against 35 to 40% in AlScN, 37% against 58% in ZnMgO, and 19% against 30% in AlCrN.", "Other dopants weren't checked, nor the effects of vacancies or strain.", "VASP's r²SCAN+rVV10 differs by 1% on 7 energies (of 339 meV per formula unit on average).", "In undoped crystals, on 33 energies (of 350 meV per formula unit on average), the differences from the RPA are 3% for r²SCAN+rVV10, 5% for r²SCAN, 9% for PBEsol, 6% for LDA and 4% for HSE06.", "A doped cell's stress-free phases are searched twice, the second time harder. So a lower form may remain.", "Another quasi-random arrangement of the dopants changed 36 energies between phases by 5% on average, and 27 meV per formula unit at most."], "doubts": ["Some of these results are doubtful; see the notes after them."], "energy_over_the_wurtzite_phase_meV_per_formula_unit": {"layered hexagonal (held flat)": {"r²SCAN+rVV10": 143.7, "r²SCAN": 156.6, "PBEsol": 130.0, "LDA": 123.3, "HSE06": 158.1, "methods_agree_on_the_sign": "yes"}, "rock salt": {"r²SCAN+rVV10": 249.8, "r²SCAN": 303.3, "PBEsol": 228.3, "LDA": 209.7, "HSE06": 309.0, "methods_agree_on_the_sign": "yes"}, "zinc blende": {"r²SCAN+rVV10": 52.5, "r²SCAN": 52.6, "PBEsol": 48.7, "LDA": 48.6, "HSE06": 57.5, "methods_agree_on_the_sign": "yes"}}, "lowest_of_these": {"r²SCAN+rVV10": "wurtzite", "r²SCAN": "wurtzite", "PBEsol": "wurtzite", "LDA": "wurtzite", "HSE06": "wurtzite"}, "changes": {"from": "GaN, stress-free", "the layered hexagonal (held flat) phase's energy over the wurtzite phase's, in meV per formula unit": {"r²SCAN+rVV10": -346.5, "r²SCAN": -338.8, "PBEsol": -338.1, "LDA": -363.7, "HSE06": -331.6, "methods_agree_on_the_sign": "yes"}, "the rock salt phase's energy over the wurtzite phase's, in meV per formula unit": {"r²SCAN+rVV10": -641.5, "r²SCAN": -643.8, "PBEsol": -632.2, "LDA": -670.9, "HSE06": -646.1, "methods_agree_on_the_sign": "yes"}, "the zinc blende phase's energy over the wurtzite phase's, in meV per formula unit": {"r²SCAN+rVV10": 38.8, "r²SCAN": 38.6, "PBEsol": 37.1, "LDA": 37.8, "HSE06": 38.6, "methods_agree_on_the_sign": "yes"}, "the wurtzite phase's gap, in eV": {"r²SCAN+rVV10": -0.59, "r²SCAN": -0.57, "PBEsol": -0.36, "LDA": -0.64, "HSE06": -0.61, "methods_agree_on_the_sign": "yes"}, "the wurtzite phase's last filled and first empty levels, in eV": {"HSE06": [0.02, -0.59]}}, "phases": {"wurtzite": {"search": "PET-MAD relaxed 51 starts, of which 51 kept this phase, and r²SCAN+rVV10 refined 2.", "r²SCAN+rVV10": {"a_A": 3.258, "c_A": 5.163, "c_over_a": 1.585, "mean_u": 0.3836, "least_and_most_buckling_of_a_column_A": [0.48, 0.68], "volume_per_cation_site_A3": 23.73, "by_element": {"Ga": {"coordination": 3.9, "bond_A": 1.95, "bader_charge_e": 1.65}, "Mg": {"coordination": 3.9, "bond_A": 2.064, "bader_charge_e": 1.7}, "Ti": {"coordination": 3.9, "bond_A": 1.918, "bader_charge_e": 2.03}, "N": {"coordination": 3.8, "bond_A": 1.962, "bader_charge_e": -1.76}}}, "r²SCAN": {"a_A": 3.263, "c_A": 5.177}, "PBEsol": {"a_A": 3.261, "c_A": 5.168}, "LDA": {"a_A": 3.231, "c_A": 5.119}, "gap_eV": {"r²SCAN+rVV10": 1.78, "r²SCAN": 1.79, "PBEsol": 1.53, "LDA": 1.49, "HSE06": 2.65}}, "layered hexagonal (held flat)": {"r²SCAN+rVV10": {"a_A": 3.421, "c_A": 4.422, "c_over_a": 1.292, "mean_u": 0.5, "least_and_most_buckling_of_a_column_A": [0.0, 0.0], "volume_per_cation_site_A3": 22.41, "by_element": {"Ga": {"coordination": 4.2, "bond_A": 1.995, "bader_charge_e": 1.7}, "Mg": {"coordination": 4.7, "bond_A": 2.113, "bader_charge_e": 1.71}, "Ti": {"coordination": 4.3, "bond_A": 1.975, "bader_charge_e": 2.05}, "N": {"coordination": 4.3, "bond_A": 2.013, "bader_charge_e": -1.79}}}, "r²SCAN": {"a_A": 3.426, "c_A": 4.439}, "PBEsol": {"a_A": 3.426, "c_A": 4.423}, "LDA": {"a_A": 3.396, "c_A": 4.377}, "gap_eV": {"r²SCAN+rVV10": 1.24, "r²SCAN": 1.25, "PBEsol": 0.97, "LDA": 0.93, "HSE06": 2.05}, "last_filled_and_first_empty_levels'_shifts_from_the_wurtzite_phase_eV": {"HSE06": [0.3, -0.3]}}, "rock salt": {"search": "PET-MAD relaxed 51 starts, of which 51 kept this phase, and r²SCAN+rVV10 refined 2.", "r²SCAN+rVV10": {"a_A": 4.247, "volume_per_cation_site_A3": 19.15, "by_element": {"Ga": {"coordination": 5.9, "bond_A": 2.109, "bader_charge_e": 1.73}, "Ti": {"coordination": 5.7, "bond_A": 2.069, "bader_charge_e": 2.09}, "Mg": {"coordination": 6.0, "bond_A": 2.176, "bader_charge_e": 1.72}, "N": {"coordination": 5.8, "bond_A": 2.113, "bader_charge_e": -1.82}}}, "r²SCAN": {"a_A": 4.256}, "PBEsol": {"a_A": 4.251}, "LDA": {"a_A": 4.211}, "gap_eV": {"r²SCAN+rVV10": 1.44, "r²SCAN": 1.47, "PBEsol": 1.14, "LDA": 1.1, "HSE06": 2.21}, "last_filled_and_first_empty_levels'_shifts_from_the_wurtzite_phase_eV": {"HSE06": [0.0, -0.44]}}, "zinc blende": {"search": "PET-MAD relaxed 51 starts, of which 51 kept this phase, and r²SCAN+rVV10 refined 2.", "r²SCAN+rVV10": {"a_A": 4.564, "volume_per_cation_site_A3": 23.77, "by_element": {"Ga": {"coordination": 3.9, "bond_A": 1.952, "bader_charge_e": 1.63}, "Ti": {"coordination": 3.9, "bond_A": 1.922, "bader_charge_e": 2.02}, "Mg": {"coordination": 3.9, "bond_A": 2.056, "bader_charge_e": 1.69}, "N": {"coordination": 3.8, "bond_A": 1.964, "bader_charge_e": -1.74}}}, "r²SCAN": {"a_A": 4.574}, "PBEsol": {"a_A": 4.568}, "LDA": {"a_A": 4.526}, "gap_eV": {"r²SCAN+rVV10": 1.55, "r²SCAN": 1.57, "PBEsol": 1.28, "LDA": 1.23, "HSE06": 2.36}, "last_filled_and_first_empty_levels'_shifts_from_the_wurtzite_phase_eV": {"HSE06": [0.02, -0.27]}}}, "r²SCAN+rVV10_structure_of_the_wurtzite_phase": {"cell_A": [[9.773, 0.0, 0.0], [0.0, 11.285, 0.0], [0.0, 0.0, 10.327]], "fractional_positions": {"Ga": "0.9961 0.0001 0.0040; 0.1695 0.2470 0.0043; 0.9986 0.0044 0.5031; 0.1656 0.2480 0.5046; 0.0008 0.1706 0.7520; 0.1629 0.4124 0.7476; 0.9943 0.6653 0.2519; 0.9993 0.4979 0.5052; 0.9988 0.6626 0.7463; 0.3282 0.1642 0.2527; 0.5007 0.4147 0.2550; 0.4978 0.2466 0.5064; 0.4998 0.9268 0.2537; 0.4986 0.9202 0.7489; 0.8352 0.2478 0.9956; 0.6701 0.0011 0.5043; 0.8383 0.2460 0.5047; 0.6653 0.1706 0.7500; 0.8307 0.4155 0.7481; 0.6638 0.4972 0.9956; 0.8348 0.9201 0.2551; 0.6691 0.4962 0.5057; 0.8354 0.7528 0.5028; 0.6709 0.6644 0.7495", "Mg": "0.0051 0.1636 0.2481; 0.1691 0.4129 0.2495; 0.1637 0.9196 0.2466; 0.1654 0.9175 0.7494; 0.3347 0.0007 0.9966; 0.3314 0.0019 0.5036; 0.3363 0.1648 0.7469; 0.5010 0.4149 0.7479; 0.3316 0.4990 0.0000; 0.3323 0.6694 0.7441; 0.6697 0.0007 0.9969; 0.8332 0.7533 0.9944", "Ti": "0.9990 0.4980 0.9953; 0.1645 0.7506 0.9988; 0.1602 0.7523 0.5000; 0.5004 0.2529 0.9980; 0.5015 0.7509 0.9963; 0.3341 0.6664 0.2455; 0.3297 0.4965 0.5004; 0.5057 0.7528 0.4991; 0.6676 0.1657 0.2496; 0.8332 0.4156 0.2487; 0.6698 0.6675 0.2484; 0.8363 0.9203 0.7487", "N": "0.9876 0.9950 0.1875; 0.1746 0.2473 0.1870; 0.9998 0.1675 0.4464; 0.1651 0.4205 0.4491; 0.9895 0.0077 0.6916; 0.1590 0.2527 0.6913; 0.0007 0.1672 0.9426; 0.1542 0.4149 0.9403; 0.9890 0.5016 0.1853; 0.1641 0.7350 0.1912; 0.9942 0.6631 0.4408; 0.1525 0.9083 0.4496; 0.9955 0.4980 0.6926; 0.1536 0.7444 0.6792; 0.0057 0.6592 0.9375; 0.1558 0.9070 0.9536; 0.3415 0.0017 0.1987; 0.5059 0.2515 0.1943; 0.3329 0.1770 0.4403; 0.5038 0.4175 0.4440; 0.3397 0.9925 0.6984; 0.5103 0.2476 0.6868; 0.3400 0.1792 0.9474; 0.5047 0.4139 0.9496; 0.3450 0.5090 0.2049; 0.5048 0.7510 0.1935; 0.3354 0.6691 0.4396; 0.5138 0.9099 0.4425; 0.3236 0.4963 0.6792; 0.5143 0.7514 0.6796; 0.3327 0.6776 0.9486; 0.5072 0.9023 0.9378; 0.6681 0.0032 0.2002; 0.8244 0.2573 0.1890; 0.6698 0.1661 0.4371; 0.8342 0.4149 0.4367; 0.6700 0.0024 0.6931; 0.8327 0.2520 0.6928; 0.6673 0.1751 0.9413; 0.8329 0.4170 0.9416; 0.6692 0.5015 0.1935; 0.8281 0.7482 0.1993; 0.6703 0.6649 0.4370; 0.8329 0.9163 0.4455; 0.6755 0.5046 0.6891; 0.8350 0.7494 0.6923; 0.6598 0.6607 0.9396; 0.8402 0.9213 0.9266"}}, "notes_on_the_results": {"doubts": ["The single point of the wurtzite phase gave no value in VASP.", "The single point of the layered phase gave no value in VASP.", "The single point of the rock salt phase gave no value in VASP.", "The single point of the zinc blende phase gave no value in VASP."]}, "run_times": ["one phase's search with PET-MAD, and its r²SCAN+rVV10 relaxations in our DFT code, 6 runs (96 atoms): 92 to 225 s each on 8 vCPUs (AMD EPYC).", "one route's r²SCAN+rVV10 relaxations and elastic bands in our DFT code, with starts and steps from PET-MAD (96 atoms): 700 s on 8 vCPUs (AMD EPYC).", "r²SCAN+rVV10 single points in our DFT code, with a search for lower electronic states and Bader charges (96 atoms): 1,038 s on 8 vCPUs (AMD EPYC).", "the phases, bands and saddle relaxed again in r²SCAN, in our DFT code, with steps from PET-MAD (96 atoms): 1,156 s on 8 vCPUs (Intel Xeon).", "r²SCAN single points in our DFT code, with a search for lower electronic states (96 atoms): 475 s on 8 vCPUs (AMD EPYC).", "the phases, bands and saddle relaxed again in PBEsol, in our DFT code, with steps from PET-MAD (96 atoms): 844 s on 8 vCPUs (Intel Xeon).", "PBEsol single points in our DFT code, with a search for lower electronic states (96 atoms): 335 s on 8 vCPUs (Intel Xeon).", "the phases, bands and saddle relaxed again in LDA, in our DFT code, with steps from PET-MAD (96 atoms): 556 s on 8 vCPUs (Intel Xeon).", "LDA single points in our DFT code, with a search for lower electronic states (96 atoms): 329 s on 8 vCPUs (Intel Xeon).", "HSE06 single points in our DFT code, with a search for lower electronic states (96 atoms): 3,514 s on 16 vCPUs (Intel Xeon)."]}